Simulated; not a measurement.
{"conductor": "CuAl2 (θ phase)", "grain_boundary": "asymmetric 31° boundary (-5 -3 4)/(-3 2 1)", "guest": "C", "series": ["One C atom in each repeat of the asymmetric 31° boundary (-5 -3 4)/(-3 2 1) of CuAl2 (θ phase)"], "method_of_the_energies": "Plane-wave PAW DFT in our DFT code, at 0 K, without vibrations or spin–orbit coupling. The periodic cell has 236 atoms, and two boundaries about 15 Å apart, which an inversion makes alike. r²SCAN relaxed its atoms (to 0.015 eV/Å, on a coarser mesh, and without the program's test for saddles) and its third vector. The energies are single points on a mesh of 18 k-points in the whole zone, in a single layer along the normal, with a Gaussian smearing of 0.15 eV extrapolated to none, and with the search for lower electronic states on. Those in PBEsol and RPBE are on r²SCAN's structures, scaled evenly to each method's own bulk volume. The plane waves fade out smoothly around 540 eV in r²SCAN, 510 eV in PBEsol and 510 eV in RPBE. The segregation energy is the cost of moving the guest to the boundary from the perfect crystal, so a negative one favours the boundary. In the perfect crystal the guest is taken as an added atom, and has the lowest of 3 forms that r²SCAN relaxed, in holes that a learned potential proposed. That cell is fixed, and has 144 sites and 66 k-points. Any of the host's formula units that are gained or lost count at the bulk's energy. The clean boundary has the same cutoffs and k-points.", "method_of_the_resistance": "Landauer transmission at zero bias between two semi-infinite perfect crystals, from plane-wave PAW DFT in our DFT code, in r²SCAN, PBEsol and LAK (the meta-GGA of Lebeda, Aschebrock and Kümmel), all on one structure. The junction's potential comes from a slab of 346 atoms, with about 15 Å or more of each crystal, k-points that span 38 Å or more, a Gaussian smearing of 0.1 eV and no search for lower electronic states. Each crystal's potential comes from a bulk run of its own. The plane waves fade out smoothly around 540 eV in r²SCAN, 510 eV in PBEsol and 570 eV in LAK. The conductance per area, G, is averaged over the electrons' energies at 300 K, with the atoms at rest, and is summed over 42 inequivalent k-points in r²SCAN, on a fixed mesh of 10×8. With G₁ and G₂ the perfect crystals' ballistic conductances, the specific resistance is 1/G − (1/G₁ + 1/G₂)/2, a formula that takes the arriving electrons' directions to be randomised. 1 fΩ m² is 10⁻¹⁵ Ω m². The junction is one boundary of the periodic cell, cut midway to the next on each side, and not relaxed again. The program's second, refined self-consistent run was left out.", "structure_found_by": "The clean boundary is the lowest that r²SCAN relaxed after a search on learned potentials. The learned potential PET-MAD relaxed one C atom in each of 199 of the boundary's holes, which gave 95 unlike sites that lie within 4 Å of its plane and beside a disturbed atom. This series takes that potential's three lowest, and others spread evenly over its ranks. This one was number 68 from the lowest, and r²SCAN relaxed it, with no annealing. The guests repeat with the cell.", "tests": "For three lone O and C atoms at such boundaries in Ru and Cu, finer meshes at the boundary changed the segregation energy by at most 0.025 eV (2.5%). A finer sum over k-points, with 15 Å of each crystal in place of 11, changed the added resistance by at most 3% of itself. Thicker grains weren't tested with a guest. Without one, grains about 1.7 times as thick changed the resistance by 7% in MoSi2, by 4% in Cu and by under 2% in seven other conductors. On 15 ordered grain boundaries in 11 conductors, 25 Å of each crystal in the slab changed the resistance by at most 0.5%. As a second code, SIESTA with TBtrans repeated 21 of our smaller general boundaries and faults in PBEsol, on the same structures and by the same formula. Of those, 9 had guests, and all were drawn at random. Our DFT code's whole resistance differed from SIESTA's by a median 0.9%, and by at most 19%.", "lab_check": "We found no usable measurement of what a known amount of an impurity adds to a boundary's resistance. On elemental metals' clean boundaries this method missed its lab check, as in earlier studies, since real polycrystals resisted up to several times as much. These energies haven't been compared with measurements.", "geometry": {"chosen": "At random, from the boundaries with unlike planes on the two sides that fit a small periodic cell, are turned by over 15° and lie over 10° from a symmetric one. It stands for a general boundary, but isn't a draw from a real film's.", "lower grain": {"plane": "(-5 -3 4)", "along_x": "[1 -3 -1]"}, "upper grain": {"plane": "(-3 2 1)", "along_x": "[-1 -1 -1]"}, "disorientation_deg": 31, "that_smallest_equivalent_rotation's_axis_from_the_boundary's_normal_deg": 90, "largest_strain_of_either_grain_in_the_plane_percent": 0.4, "r²SCAN_lattice_constants_A": [6.001, 6.001, 4.8]}, "doubts": ["Some of these results are doubtful; see the notes after them."], "guests_per_nm2": 0.91, "segregation_energy_eV": {"r²SCAN": -0.16, "PBEsol": -0.15, "RPBE": -0.12}, "resistance": {"r²SCAN": {"specific_resistance_fOhm_m2": 1.11, "conductance_per_fOhm_m2": 0.4614, "perfect_crystal's_ballistic_conductance_per_fOhm_m2": {"lower grain": 0.962, "upper grain": 0.933}, "percent_of_channels_reflected": {"lower grain": 52.0, "upper grain": 50.5}, "percent_that_must_reflect_for_want_of_a_channel_at_the_same_wavevector_of_this_cell": {"lower grain": 7.0, "upper grain": 4.0}, "change_in_the_resistance_on_every_other_k_point_percent": 1.4}, "PBEsol": {"specific_resistance_fOhm_m2": 1.04, "conductance_per_fOhm_m2": 0.4842, "perfect_crystal's_ballistic_conductance_per_fOhm_m2": {"lower grain": 0.995, "upper grain": 0.964}, "percent_of_channels_reflected": {"lower grain": 51.3, "upper grain": 49.8}, "percent_that_must_reflect_for_want_of_a_channel_at_the_same_wavevector_of_this_cell": {"lower grain": 6.0, "upper grain": 3.0}, "change_in_the_resistance_on_every_other_k_point_percent": 2.3}, "LAK": {"specific_resistance_fOhm_m2": 1.15, "conductance_per_fOhm_m2": 0.4492, "perfect_crystal's_ballistic_conductance_per_fOhm_m2": {"lower grain": 0.944, "upper grain": 0.915}, "percent_of_channels_reflected": {"lower grain": 52.4, "upper grain": 50.9}, "percent_that_must_reflect_for_want_of_a_channel_at_the_same_wavevector_of_this_cell": {"lower grain": 7.0, "upper grain": 4.0}, "change_in_the_resistance_on_every_other_k_point_percent": 1.5}}, "its_range_across_methods_as_percent_of_their_mean": 9.6, "resistivity_that_one_such_boundary_across_a_line_every_10_nm_would_add_uOhm_cm": {"r²SCAN": 11.1, "PBEsol": 10.4, "LAK": 11.5}, "the_clean_boundary": {"r²SCAN_energy_J_m2": 0.49, "specific_resistance_fOhm_m2": {"r²SCAN": 0.999, "PBEsol": 0.932, "LAK": 1.03}}, "added_resistance": {"fOhm_m2": {"r²SCAN": 0.113, "PBEsol": 0.113, "LAK": 0.116}, "as_percent_of_the_clean": {"r²SCAN": 11.3, "PBEsol": 12.1, "LAK": 11.2}, "agreement": "Every method has the resistance rise.", "fOhm_m2_on_every_other_k_point": {"r²SCAN": 0.122, "PBEsol": 0.12, "LAK": 0.129}}, "the_boundary": {"about": "In r²SCAN, against the perfect crystal with as many atoms. An atom is disturbed if its dozen or so nearest neighbours lie, as a root mean square, over 0.24 Å from their places on either side, where one of the wrong element counts as missing. Those counts, the distances and the holes are of the host's atoms alone. A guest's neighbours reach to 1.25 times its shortest bond to another element, allowing for the atoms' sizes.", "guests": [{"height_over_the_boundary's_plane_A": -3.2, "neighbours_A": [["Al", 1.96], ["Al", 2.01], ["Al", 2.02], ["Al", 2.05], ["Al", 2.11]], "Voronoi_volume_A3": 9.9}], "the_guest_in_the_bulk": {"sort": "an added atom", "neighbours_A": [["Al", 1.96], ["Al", 1.96], ["Al", 1.96], ["Al", 1.96]], "Voronoi_volume_A3": 10.9}, "farthest_that_a_host_atom_moved_A": 0.43, "with_the_guests": {"repeat's_area_A2": 110.3, "excess_volume_A3_per_A2": 0.05, "disturbed_atoms_per_nm2": 45.3, "thickness_of_their_layer_A": 7.8, "change_in_pairs_within_2.96_A_per_nm2": {"Al–Al": 23.6, "Al–Cu": -3.6, "Cu–Cu": -1.8}, "shortest_distances_A": {"Al–Al": {"here": 2.62, "in_the_bulk": 2.7}, "Al–Cu": {"here": 2.34, "in_the_bulk": 2.56}, "Cu–Cu": {"here": 2.36, "in_the_bulk": 2.4}}, "roomiest_hole's_distance_to_its_atoms_A": {"here": 2.15, "in_the_bulk": 1.85}}, "clean": {"repeat's_area_A2": 110.3, "excess_volume_A3_per_A2": 0.05, "disturbed_atoms_per_nm2": 42.6, "thickness_of_their_layer_A": 7.5, "change_in_pairs_within_2.96_A_per_nm2": {"Al–Al": 19.9, "Al–Cu": -2.7, "Cu–Cu": -0.9}, "shortest_distances_A": {"Al–Al": {"here": 2.62, "in_the_bulk": 2.7}, "Al–Cu": {"here": 2.34, "in_the_bulk": 2.56}, "Cu–Cu": {"here": 2.35, "in_the_bulk": 2.4}}, "roomiest_hole's_distance_to_its_atoms_A": {"here": 2.13, "in_the_bulk": 1.85}}}, "structure": {"repeat_in_the_plane_A": [[9.7691, 0.0, 0.0], [3.799, 11.289, 0.0]], "lower_crystal": {"fills_the_heights_below_A": 0.0, "vectors_A": [[-9.7691, 0.0, 0.0], [-3.799, -11.289, 0.0], [3.1029, 3.6834, 0.7826]], "atoms_A": [["Cu", 4.945, 4.665, 0.39], ["Cu", 4.364, 6.385, 1.958], ["Al", 1.897, 4.62, -2.565], ["Al", 6.161, 6.907, 0.218], ["Al", 4.988, 5.257, -2.099], ["Al", 3.07, 6.271, -0.249]]}, "atoms_between_A": [["Al", 6.172, 6.884, 0.188], ["Al", 10.508, 5.013, 0.228], ["Cu", 11.71, 10.298, 0.378], ["Cu", 4.93, 4.621, 0.46], ["Al", 6.156, 9.961, 0.521], ["Al", 10.502, 8.063, 0.523], ["Al", 3.805, 8.703, 1.006], ["Al", 9.269, 10.598, 1.014], ["Cu", 8.051, 8.38, 1.125], ["Cu", 1.307, 2.7, 1.207], ["Al", 9.806, 0.458, 1.32], ["Al", 5.503, 2.305, 1.337], ["Al", 8.587, 2.947, 1.743], ["Al", 3.13, 1.048, 1.817], ["Cu", 4.373, 6.398, 1.926], ["Cu", 7.361, 0.708, 1.973], ["Al", 8.625, 6.078, 2.023], ["Al", 3.144, 4.175, 2.294], ["Al", 11.658, 6.698, 2.507], ["Al", 6.372, 4.765, 2.558], ["Cu", 10.445, 4.441, 2.688], ["Cu", 7.472, 10.072, 2.748], ["Al", 6.201, 7.907, 2.777], ["Al", 11.688, 9.689, 2.888], ["Al", 4.97, 10.362, 3.358], ["Al", 9.332, 8.447, 3.37], ["Cu", 3.777, 8.126, 3.509], ["Cu", 6.81, 2.445, 3.547], ["Al", 1.169, 2.016, 3.641], ["Al", 5.666, 0.032, 3.77], ["Al", 4.395, 2.375, 3.947], ["Al", 8.64, 0.791, 4.203], ["Cu", 9.858, 6.144, 4.256], ["Al", 4.442, 5.858, 4.343], ["C", 3.508, 4.066, 4.367], ["Cu", 2.989, 0.439, 4.368], ["Al", 8.863, 3.675, 4.407], ["Al", 7.407, 6.552, 4.666], ["Cu", 12.985, 9.867, 5.124], ["Al", 1.731, 4.571, 5.156], ["Cu", 6.631, 4.228, 5.184], ["Al", 11.72, 7.627, 5.204], ["Al", 7.499, 9.457, 5.241], ["Al", 5.153, 8.276, 5.654], ["Cu", 9.295, 7.825, 5.912], ["Al", 10.544, 10.078, 5.925], ["Al", 6.654, 1.766, 5.972], ["Cu", 2.289, 2.154, 6.028], ["Al", 4.349, 3.849, 6.229], ["Al", 5.108, 11.154, 6.347], ["Cu", 5.695, 5.994, 6.442], ["Al", 4.246, 0.508, 6.484], ["Al", 8.96, 5.35, 6.593], ["Al", 9.72, 2.459, 6.787], ["Cu", 8.577, 0.271, 6.91], ["Al", 3.284, 6.249, 7.044], ["Al", 7.391, 7.572, 7.441], ["Al", 3.263, 9.129, 7.444], ["Cu", 8.703, 9.664, 7.577], ["Al", 10.75, 7.536, 7.868], ["Cu", 5.142, 2.187, 7.929], ["Al", 1.521, 4.381, 7.952], ["Al", 6.507, 4.261, 7.975], ["Cu", 5.075, 7.552, 8.158], ["Al", 2.6, 1.869, 8.499], ["Al", 6.285, 9.945, 8.565], ["Al", 7.595, 1.854, 8.621], ["Cu", 8.903, 4.035, 8.633], ["Cu", 3.933, 4.2, 8.656], ["Al", 10.987, 10.222, 8.743], ["Al", 0.214, 0.145, 9.146], ["Al", 4.772, 0.158, 9.341], ["Cu", 7.602, 6.021, 9.422], ["Cu", 2.641, 6.114, 9.455], ["Al", 8.757, 8.295, 9.739], ["Al", 3.811, 8.301, 9.981], ["Al", 9.996, 5.743, 10.207], ["Al", 5.146, 5.759, 10.223], ["Cu", 6.347, 7.991, 10.242], ["Cu", 11.165, 8.066, 10.287], ["Al", 10.041, 2.688, 10.333], ["Al", 5.155, 2.778, 10.385], ["Al", 7.542, 3.944, 10.845], ["Al", 2.592, 3.999, 10.848], ["Cu", 5.171, 10.013, 11.001], ["Al", 2.557, 0.94, 11.034], ["Cu", 10.003, 10.037, 11.05], ["Al", 7.443, 0.955, 11.114], ["Cu", 9.893, 0.627, 11.744], ["Al", 7.544, 9.695, 11.761], ["Cu", 4.986, 0.642, 11.81], ["Al", 12.398, 9.774, 11.836], ["Al", 7.578, 6.581, 11.938], ["Al", 2.68, 6.613, 11.966], ["Al", 5.09, 7.861, 12.474], ["Al", 9.92, 7.877, 12.481], ["Cu", 3.812, 2.577, 12.562], ["Cu", 8.73, 2.556, 12.606], ["Al", 9.973, 4.763, 12.696], ["Al", 5.082, 4.772, 12.707], ["Al", 1.385, 2.263, 13.286], ["Al", 6.263, 2.277, 13.307], ["Cu", 7.524, 4.488, 13.368], ["Cu", 2.637, 4.498, 13.386], ["Al", 5.19, 10.515, 13.511], ["Al", 10.061, 10.532, 13.554], ["Al", 8.644, 0.459, 14.017], ["Al", 3.733, 0.464, 14.019], ["Cu", 11.207, 6.443, 14.156], ["Cu", 6.335, 6.428, 14.17], ["Al", 7.579, 8.659, 14.234], ["Al", 12.46, 8.66, 14.251], ["Al", 8.768, 6.156, 14.863], ["Al", 3.892, 6.153, 14.868], ["Cu", 5.144, 8.386, 14.933], ["Cu", 10.013, 8.386, 14.948], ["Al", 3.887, 3.094, 15.084], ["Al", 8.784, 3.09, 15.088]], "upper_crystal": {"fills_the_heights_above_A": 15.336, "vectors_A": [[-4.8846, 0.0, 0.0], [1.0856, -11.289, 0.0], [-2.3837, 3.8727, 1.57]], "atoms_A": [["Cu", 11.199, 6.447, 14.16], ["Cu", 10.01, 8.386, 14.943], ["Al", 8.777, 3.093, 15.087], ["Al", 9.931, 7.866, 12.446], ["Al", 9.95, 4.8, 12.662], ["Al", 8.758, 6.159, 14.871]]}}, "notes_on_the_results": {"doubts": ["The guest moved by 1.0 Å from the potential's site, and may now be at another of this series."]}, "run_times": ["relaxations of the guest in the boundary's holes, on the learned potential PET-MAD (236 atoms): 800 s on 32 vCPUs (AMD EPYC).", "r²SCAN relaxation of the boundary with its guest, in our DFT code (236 atoms): 299 s on 16 vCPUs (AMD EPYC).", "r²SCAN single points of the grains' perfect crystals, in our DFT code (6 atoms): 6 s on one H200.", "r²SCAN relaxation of the clean boundary, in our DFT code (234 atoms): 15 s on one H200.", "relaxations of the guest in the perfect crystal's holes, on the learned potential PET-MAD (145 atoms): 121 s on 32 vCPUs (AMD EPYC).", "r²SCAN relaxation of the guest in the perfect crystal, in our DFT code, 3 runs (145 atoms): 13 to 15 s each on one H200.", "r²SCAN single point of the perfect supercell, in our DFT code, 2 runs (144 atoms): 9 to 60 s each on one H200.", "r²SCAN single point of the guest in the perfect crystal, in our DFT code (145 atoms): 52 s on one H200.", "PBEsol relaxation of the bulk, in our DFT code (6 atoms): 36 s on 16 vCPUs (AMD EPYC).", "PBEsol single point of the guest in the perfect crystal, in our DFT code (145 atoms): 30 s on one H200.", "PBEsol single point of the perfect supercell, in our DFT code (144 atoms): 23 s on one H200.", "RPBE relaxation of the bulk, in our DFT code (6 atoms): 35 s on 16 vCPUs (AMD EPYC).", "RPBE single point of the guest in the perfect crystal, in our DFT code (145 atoms): 40 s on one H200.", "RPBE single point of the perfect supercell, in our DFT code (144 atoms): 26 s on one H200.", "r²SCAN single point of the bicrystal with its guests, in our DFT code (236 atoms): 585 s on 32 vCPUs (AMD EPYC).", "r²SCAN single points of the grains' perfect crystals, in our DFT code (6 atoms): 16 s on one H100.", "PBEsol single point of the bicrystal with its guests, in our DFT code (236 atoms): 335 s on 32 vCPUs (AMD EPYC).", "PBEsol single points of the grains' perfect crystals, in our DFT code (6 atoms): 13 s on one H100.", "RPBE single point of the bicrystal with its guests, in our DFT code (236 atoms): 1,013 s on 32 vCPUs (Intel Xeon).", "RPBE single points of the grains' perfect crystals, in our DFT code (6 atoms): 15 s on one H100.", "r²SCAN single point of the bicrystal, in our DFT code (234 atoms): 45 s on one H100.", "PBEsol single point of the bicrystal, in our DFT code (234 atoms): 30 s on one H100.", "RPBE single point of the bicrystal, in our DFT code (234 atoms): 33 s on one H100.", "r²SCAN transmission in our DFT code (346 atoms): 3,499 s on 32 vCPUs (Intel Xeon).", "PBEsol transmission in our DFT code (346 atoms): 1,608 s on 32 vCPUs (AMD EPYC).", "LAK transmission in our DFT code (346 atoms): 2,105 s on 32 vCPUs (AMD EPYC).", "r²SCAN transmission in our DFT code (345 atoms): 157 s on one H100.", "PBEsol transmission in our DFT code (345 atoms): 131 s on one H100.", "LAK transmission in our DFT code (345 atoms): 161 s on one H100.", "r²SCAN relaxation of the boundary with its guests taken out again, in our DFT code (234 atoms): 345 s on 16 vCPUs (AMD EPYC 9755)."]}